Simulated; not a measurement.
{"series": "Core levels after adsorption of HfCl4 on the bare (110) faces of zinc-blende semiconductors", "what_changes": "the compound", "about": "These values are gathered from the members' own records, and the series may have further members that aren't given here. A pair of members is compared in the methods that have both. The methods disagree on it if two put it in opposite orders, each by more than any stated margin, and it's otherwise too close to tell if one is within that margin. Signs are counted likewise. A percentage is null where the mean size is within the margin. Agreement between methods doesn't show that they're right.", "quantities": [{"quantity": "Hf 4f7/2 binding energy from the clean face's vacuum level, in eV", "methods_and_checks": ["Plane-wave PAW DFT in VASP 6.6.1, as the difference of total energies with and without a core hole, corrected on a surface for the hole's periodic images. Each functional takes the same structure, which r²SCAN+rVV10 in our DFT code relaxed, mostly from a learned potential's proposal. Each element's binding energies are tied to one measured line, so the functionals' agreement on their size shows little, and it's their changes between members that test them. The runs have a frozen core, and on our test molecules r²SCAN's 2p shifts of Al, Si, P and S were on average 6 to 7% larger than all-electron PySCF's, by up to 0.6 eV, and some metals' were off by as large a share or more. A small shift whose initial- and final-state parts nearly cancel can be off by a larger one. A member with unlike atoms of an element gives the sort that its note names. Unless the quantity names an element, that atom can be of another element from one member to the next, as the one that binds comes first. Outside metals each face has its own zero, its vacuum level, so a change of binding energy between faces includes that of their potentials, and spectra wouldn't show it as it stands. Members can differ in their site and coverage, and their own records have the known errors."], "members": [{"member": "bare GaAs(110)", "note": "4f7/2 of Hf in HfCl4, bonded to 4 Cl, and to 2 As and Ga of the surface; its own record has a doubt; its sort is unchecked against measurements. Its energy was slow to settle, probably as electrons drifted into a level that the hole pulls down, so every functional's value may include some or all of that transfer.", "r²SCAN": 22.17, "HSE06": 22.15, "PBEsol": 21.72}, {"member": "bare InP(110)", "note": "4f7/2 of Hf in HfCl4, bonded to 4 Cl, and to P of the surface; its own record has a doubt; its sort is unchecked against measurements. Its energy was slow to settle, probably as electrons drifted into a level that the hole pulls down, so every functional's value may include some or all of that transfer.", "r²SCAN": 21.84, "HSE06": 21.86, "PBEsol": 21.41}, {"member": "bare In₀.₅Ga₀.₅As(110)", "note": "4f7/2 of Hf in HfCl4, bonded to 4 Cl, and to As of the surface; its own record has a doubt; its sort is unchecked against measurements. Its energy was slow to settle, probably as electrons drifted into a level that the hole pulls down, so every functional's value may include some or all of that transfer.", "r²SCAN": 21.89, "HSE06": 21.92, "PBEsol": 21.45}, {"member": "bare zinc-blende ZnS(110)", "note": "4f7/2 of Hf in HfCl4, bonded to 4 Cl, and to 2 S and Zn of the surface; its own record has a doubt; its sort is unchecked against measurements. Its energy was slow to settle, probably as electrons drifted into a level that the hole pulls down, so every functional's value may include some or all of that transfer.", "r²SCAN": 22.8, "HSE06": 22.8, "PBEsol": 22.33}], "agreement": {"margin": 0.1, "all methods": {"on_each_member's_sign": {"agree": 4, "disagree": 0}, "on_each_pair's_order": {"agree": 5, "disagree": 0, "too_close_to_tell": 1}}, "HSE06 against r²SCAN": {"on_each_member's_sign": {"agree": 4, "disagree": 0}, "on_each_pair's_order": {"agree": 5, "disagree": 0, "too_close_to_tell": 1}, "mean_difference": 0.0075, "mean_absolute_difference_as_percent_of_the_mean_size": 0.1, "mean_absolute_difference_in_changes_between_members_as_percent_of_their_mean_size": 5.4}, "PBEsol against r²SCAN": {"on_each_member's_sign": {"agree": 4, "disagree": 0}, "on_each_pair's_order": {"agree": 5, "disagree": 0, "too_close_to_tell": 1}, "mean_difference": -0.448, "mean_absolute_difference_as_percent_of_the_mean_size": 2.0, "mean_absolute_difference_in_changes_between_members_as_percent_of_their_mean_size": 4.1}}}, {"quantity": "shift from free HfCl4's Hf bonded to 4 Cl, in eV", "methods_and_checks": ["Plane-wave PAW DFT in VASP 6.6.1, as the difference of total energies with and without a core hole, corrected on a surface for the hole's periodic images. Each functional takes the same structure, which r²SCAN+rVV10 in our DFT code relaxed, mostly from a learned potential's proposal. Each element's binding energies are tied to one measured line, so the functionals' agreement on their size shows little, and it's their changes between members that test them. The runs have a frozen core, and on our test molecules r²SCAN's 2p shifts of Al, Si, P and S were on average 6 to 7% larger than all-electron PySCF's, by up to 0.6 eV, and some metals' were off by as large a share or more. A small shift whose initial- and final-state parts nearly cancel can be off by a larger one. A member with unlike atoms of an element gives the sort that its note names. Unless the quantity names an element, that atom can be of another element from one member to the next, as the one that binds comes first. Outside metals each face has its own zero, its vacuum level, so a change of binding energy between faces includes that of their potentials, and spectra wouldn't show it as it stands. Members can differ in their site and coverage, and their own records have the known errors."], "members": [{"member": "bare GaAs(110)", "note": "4f7/2 of Hf in HfCl4, bonded to 4 Cl, and to 2 As and Ga of the surface; counted from free HfCl4's Hf bonded to 4 Cl; its own record has a doubt; its sort is unchecked against measurements. Its energy was slow to settle, probably as electrons drifted into a level that the hole pulls down, so every functional's value may include some or all of that transfer.", "r²SCAN": -2.1, "HSE06": -2.12, "PBEsol": -2.17}, {"member": "bare InP(110)", "note": "4f7/2 of Hf in HfCl4, bonded to 4 Cl, and to P of the surface; counted from free HfCl4's Hf bonded to 4 Cl; its own record has a doubt; its sort is unchecked against measurements. Its energy was slow to settle, probably as electrons drifted into a level that the hole pulls down, so every functional's value may include some or all of that transfer.", "r²SCAN": -2.42, "HSE06": -2.4, "PBEsol": -2.48}, {"member": "bare In₀.₅Ga₀.₅As(110)", "note": "4f7/2 of Hf in HfCl4, bonded to 4 Cl, and to As of the surface; counted from free HfCl4's Hf bonded to 4 Cl; its own record has a doubt; its sort is unchecked against measurements. Its energy was slow to settle, probably as electrons drifted into a level that the hole pulls down, so every functional's value may include some or all of that transfer.", "r²SCAN": -2.38, "HSE06": -2.35, "PBEsol": -2.44}, {"member": "bare zinc-blende ZnS(110)", "note": "4f7/2 of Hf in HfCl4, bonded to 4 Cl, and to 2 S and Zn of the surface; counted from free HfCl4's Hf bonded to 4 Cl; its own record has a doubt; its sort is unchecked against measurements. Its energy was slow to settle, probably as electrons drifted into a level that the hole pulls down, so every functional's value may include some or all of that transfer.", "r²SCAN": -1.47, "HSE06": -1.47, "PBEsol": -1.56}], "agreement": {"margin": 0.1, "all methods": {"on_each_member's_sign": {"agree": 4, "disagree": 0}, "on_each_pair's_order": {"agree": 5, "disagree": 0, "too_close_to_tell": 1}}, "HSE06 against r²SCAN": {"on_each_member's_sign": {"agree": 4, "disagree": 0}, "on_each_pair's_order": {"agree": 5, "disagree": 0, "too_close_to_tell": 1}, "mean_difference": 0.0075, "mean_absolute_difference_as_percent_of_the_mean_size": 0.8, "mean_absolute_difference_in_changes_between_members_as_percent_of_their_mean_size": 5.4}, "PBEsol against r²SCAN": {"on_each_member's_sign": {"agree": 4, "disagree": 0}, "on_each_pair's_order": {"agree": 5, "disagree": 0, "too_close_to_tell": 1}, "mean_difference": -0.07, "mean_absolute_difference_as_percent_of_the_mean_size": 3.3, "mean_absolute_difference_in_changes_between_members_as_percent_of_their_mean_size": 3.2}}}, {"quantity": "Cl 2p3/2 binding energy from the clean face's vacuum level, in eV", "methods_and_checks": ["Plane-wave PAW DFT in VASP 6.6.1, as the difference of total energies with and without a core hole, corrected on a surface for the hole's periodic images. Each functional takes the same structure, which r²SCAN+rVV10 in our DFT code relaxed, mostly from a learned potential's proposal. Each element's binding energies are tied to one measured line, so the functionals' agreement on their size shows little, and it's their changes between members that test them. The runs have a frozen core, and on our test molecules r²SCAN's 2p shifts of Al, Si, P and S were on average 6 to 7% larger than all-electron PySCF's, by up to 0.6 eV, and some metals' were off by as large a share or more. A small shift whose initial- and final-state parts nearly cancel can be off by a larger one. A member with unlike atoms of an element gives the sort that its note names. Unless the quantity names an element, that atom can be of another element from one member to the next, as the one that binds comes first. Outside metals each face has its own zero, its vacuum level, so a change of binding energy between faces includes that of their potentials, and spectra wouldn't show it as it stands. Members can differ in their site and coverage, and their own records have the known errors."], "members": [{"member": "bare GaAs(110)", "note": "2p3/2 of Cl in HfCl4, bonded to Hf, and to Ga of the surface; its sort is unchecked against measurements", "r²SCAN": 204.0, "HSE06": 203.96, "PBEsol": 203.97}, {"member": "bare InP(110)", "note": "2p3/2 of Cl in HfCl4, bonded to Hf, and to In of the surface; its sort is unchecked against measurements", "r²SCAN": 203.87, "HSE06": 203.84, "PBEsol": 203.82}, {"member": "bare In₀.₅Ga₀.₅As(110)", "note": "2p3/2 of Cl in HfCl4, bonded to Hf, and to Ga of the surface; its sort is unchecked against measurements", "r²SCAN": 203.79, "HSE06": 203.78, "PBEsol": 203.76}, {"member": "bare zinc-blende ZnS(110)", "note": "2p3/2 of Cl in HfCl4, bonded to Hf, and to Zn of the surface; its sort is unchecked against measurements", "r²SCAN": 204.36, "HSE06": 204.35, "PBEsol": 204.34}], "agreement": {"margin": 0.1, "all methods": {"on_each_member's_sign": {"agree": 4, "disagree": 0}, "on_each_pair's_order": {"agree": 5, "disagree": 0, "too_close_to_tell": 1}}, "HSE06 against r²SCAN": {"on_each_member's_sign": {"agree": 4, "disagree": 0}, "on_each_pair's_order": {"agree": 5, "disagree": 0, "too_close_to_tell": 1}, "mean_difference": -0.0225, "mean_absolute_difference_as_percent_of_the_mean_size": 0.0, "mean_absolute_difference_in_changes_between_members_as_percent_of_their_mean_size": 6.0}, "PBEsol against r²SCAN": {"on_each_member's_sign": {"agree": 4, "disagree": 0}, "on_each_pair's_order": {"agree": 5, "disagree": 0, "too_close_to_tell": 1}, "mean_difference": -0.0325, "mean_absolute_difference_as_percent_of_the_mean_size": 0.0, "mean_absolute_difference_in_changes_between_members_as_percent_of_their_mean_size": 4.9}}}, {"quantity": "shift from free HfCl4's Cl bonded to Hf, in eV", "methods_and_checks": ["Plane-wave PAW DFT in VASP 6.6.1, as the difference of total energies with and without a core hole, corrected on a surface for the hole's periodic images. Each functional takes the same structure, which r²SCAN+rVV10 in our DFT code relaxed, mostly from a learned potential's proposal. Each element's binding energies are tied to one measured line, so the functionals' agreement on their size shows little, and it's their changes between members that test them. The runs have a frozen core, and on our test molecules r²SCAN's 2p shifts of Al, Si, P and S were on average 6 to 7% larger than all-electron PySCF's, by up to 0.6 eV, and some metals' were off by as large a share or more. A small shift whose initial- and final-state parts nearly cancel can be off by a larger one. A member with unlike atoms of an element gives the sort that its note names. Unless the quantity names an element, that atom can be of another element from one member to the next, as the one that binds comes first. Outside metals each face has its own zero, its vacuum level, so a change of binding energy between faces includes that of their potentials, and spectra wouldn't show it as it stands. Members can differ in their site and coverage, and their own records have the known errors."], "members": [{"member": "bare GaAs(110)", "note": "2p3/2 of Cl in HfCl4, bonded to Hf, and to Ga of the surface; counted from free HfCl4's Cl bonded to Hf; its sort is unchecked against measurements", "r²SCAN": -2.13, "HSE06": -2.18, "PBEsol": -2.17}, {"member": "bare InP(110)", "note": "2p3/2 of Cl in HfCl4, bonded to Hf, and to In of the surface; counted from free HfCl4's Cl bonded to Hf; its sort is unchecked against measurements", "r²SCAN": -2.26, "HSE06": -2.31, "PBEsol": -2.32}, {"member": "bare In₀.₅Ga₀.₅As(110)", "note": "2p3/2 of Cl in HfCl4, bonded to Hf, and to Ga of the surface; counted from free HfCl4's Cl bonded to Hf; its sort is unchecked against measurements", "r²SCAN": -2.34, "HSE06": -2.37, "PBEsol": -2.38}, {"member": "bare zinc-blende ZnS(110)", "note": "2p3/2 of Cl in HfCl4, bonded to Hf, and to Zn of the surface; counted from free HfCl4's Cl bonded to Hf; its sort is unchecked against measurements", "r²SCAN": -1.77, "HSE06": -1.8, "PBEsol": -1.8}], "agreement": {"margin": 0.1, "all methods": {"on_each_member's_sign": {"agree": 4, "disagree": 0}, "on_each_pair's_order": {"agree": 5, "disagree": 0, "too_close_to_tell": 1}}, "HSE06 against r²SCAN": {"on_each_member's_sign": {"agree": 4, "disagree": 0}, "on_each_pair's_order": {"agree": 5, "disagree": 0, "too_close_to_tell": 1}, "mean_difference": -0.04, "mean_absolute_difference_as_percent_of_the_mean_size": 1.9, "mean_absolute_difference_in_changes_between_members_as_percent_of_their_mean_size": 4.3}, "PBEsol against r²SCAN": {"on_each_member's_sign": {"agree": 4, "disagree": 0}, "on_each_pair's_order": {"agree": 5, "disagree": 0, "too_close_to_tell": 1}, "mean_difference": -0.0425, "mean_absolute_difference_as_percent_of_the_mean_size": 2.0, "mean_absolute_difference_in_changes_between_members_as_percent_of_their_mean_size": 4.9}}}, {"quantity": "shift from the substrate's own line, of a surface atom that the species has changed, in eV", "methods_and_checks": ["Plane-wave PAW DFT in VASP 6.6.1, as the difference of total energies with and without a core hole, corrected on a surface for the hole's periodic images. Each functional takes the same structure, which r²SCAN+rVV10 in our DFT code relaxed, mostly from a learned potential's proposal. Each element's binding energies are tied to one measured line, so the functionals' agreement on their size shows little, and it's their changes between members that test them. The runs have a frozen core, and on our test molecules r²SCAN's 2p shifts of Al, Si, P and S were on average 6 to 7% larger than all-electron PySCF's, by up to 0.6 eV, and some metals' were off by as large a share or more. A small shift whose initial- and final-state parts nearly cancel can be off by a larger one. A member with unlike atoms of an element gives the sort that its note names. Unless the quantity names an element, that atom can be of another element from one member to the next, as the one that binds comes first. Outside metals each face has its own zero, its vacuum level, so a change of binding energy between faces includes that of their potentials, and spectra wouldn't show it as it stands. Members can differ in their site and coverage, and their own records have the known errors."], "members": [{"member": "bare GaAs(110)", "note": "2p3/2 of surface Ga bonded to 3 As, and to Cl and Hf of the species; its sort is unchecked against measurements", "r²SCAN": 0.28, "HSE06": 0.28, "PBEsol": 0.24}, {"member": "bare InP(110)", "note": "3d5/2 of surface In bonded to 3 P, and to Cl of the species; its sort is unchecked against measurements", "r²SCAN": 0.07, "HSE06": 0.07, "PBEsol": 0.04}, {"member": "bare In₀.₅Ga₀.₅As(110)", "note": "3d5/2 of surface As bonded to 2 Ga and In, and to Hf of the species; its sort is unchecked against measurements", "r²SCAN": 0.24, "HSE06": 0.28, "PBEsol": 0.2}, {"member": "bare zinc-blende ZnS(110)", "note": "2p3/2 of surface Zn bonded to 3 S, and to Cl and Hf of the species; its sort is unchecked against measurements", "r²SCAN": 0.23, "HSE06": 0.23, "PBEsol": 0.21}], "agreement": {"margin": 0.1, "all methods": {"on_each_member's_sign": {"agree": 3, "disagree": 0, "too_close_to_tell": 1}, "on_each_pair's_order": {"agree": 3, "disagree": 0, "too_close_to_tell": 3}}, "HSE06 against r²SCAN": {"on_each_member's_sign": {"agree": 3, "disagree": 0, "too_close_to_tell": 1}, "on_each_pair's_order": {"agree": 3, "disagree": 0, "too_close_to_tell": 3}, "mean_difference": 0.01, "mean_absolute_difference_as_percent_of_the_mean_size": 4.9, "mean_absolute_difference_in_changes_between_members_as_percent_of_their_mean_size": 18.8}, "PBEsol against r²SCAN": {"on_each_member's_sign": {"agree": 3, "disagree": 0, "too_close_to_tell": 1}, "on_each_pair's_order": {"agree": 3, "disagree": 0, "too_close_to_tell": 3}, "mean_difference": -0.0325, "mean_absolute_difference_as_percent_of_the_mean_size": 15.9, "mean_absolute_difference_in_changes_between_members_as_percent_of_their_mean_size": 10.9}}}]}